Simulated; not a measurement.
{"formula": "SrRhSi2", "space_group": "R-3m", "property": "optical response and colour of a metal", "method": {"name": "r²SCAN", "program": "dft", "known_error": "In our tests on 21 metals, its reflectance near 633 nm missed the measured one by 4 percentage points in the median, but by 19 to 28 in copper, TiN and AuAl₂, and in an earlier test by 38 in VN."}, "notes": ["The spectrum is that of independent particles, without local fields or spin–orbit coupling. The free electrons' damping isn't calculated, but taken as 0.1 eV. The transitions between bands are smeared by 0.1 eV, and their lifetimes, which would smooth peaks and dips, are left out.", "A reflectance is a flat surface's at normal incidence, and the colour is that of its mirror reflection in daylight. They and ε are means over polarisations. The film is free-standing and has that mean ε, and the sunlight is AM1.5G. The sphere is far smaller than the wavelength, and a value for a range is a mean over photon energy.", "The lowest plasmon is taken as the first energy at which ε₁ rises through zero with an ε₂ under 2, or under 5 if that zero is sharp. The strongest peak of energy loss can lie far higher. Over 8 eV ε₁ often grazes zero, so the plasmon can be many eV wide, and another zero could have counted. Its energy hasn't been tested against measurement."], "values": {"unscreened_plasma_energy_of_free_electrons_eV": 4.65, "least_unscreened_plasma_energy_over_polarisations_eV": 2.67, "polarisation_of_plasmon_and_onset": "across c", "lowest_plasmon_eV": 15.07, "interband_onset_eV": null, "reflectance_percent": {"450 nm": 35, "550 nm": 38, "633 nm": 40, "650 nm": 40}, "permittivity_at_633_nm": {"ε1": -1.6, "ε2": 7.8}, "interband_ε2": {"0.5 eV": 51, "0.75 eV": 33, "1 eV": 16, "1.25 eV": 9.4, "1.5 eV": 7.7, "2 eV": 7.6, "3 eV": 5.4, "5 eV": 5.7}, "plasmonic_quality_−ε1/ε2_at_633_nm": 0.2, "colour_CIELAB": {"L*": 68, "a*": 1, "b*": 3, "C*": 4}, "sunlight_absorbed_by_an_opaque_piece_percent": 47, "daylight_through_a_10_nm_film_percent": 51, "width_of_hyperbolic_range_eV": 0.0, "absorption_of_a_small_sphere_in_water_um2_per_um3": {"400 to 700 nm": 24, "700 to 1350 nm": 11}, "mean_interband_ε2_from_800_to_2500_nm": 21}, "structure": {"cell": {"a": 4.075, "c": 16.776}, "sites": [["Sr", "3a", 0, 0, 0], ["Rh", "3b", 0, 0, 0.5], ["Si", "6c", 0, 0, 0.2045]], "relaxed_in": "r²SCAN", "starting_structure": "a calculated one from the Alexandria database"}, "ground_state": {"method": "r²SCAN", "program": "dft", "energy_above_hull_meV_per_atom": 75, "magnetic_order": "none"}, "notes_on_the_results": {"notes": ["The free electrons' plasma energy is 4.65 eV (5.4 across c and 2.7 along c). The plasmon is given for light polarised across c, where the crystal conducts best. That polarisation's ε₁ first rises through zero at 3.09 eV, but with an ε₂ of 5.9 that is too damped to count as a plasmon. The lowest zero that is sharp, or has little loss, is the plasmon at 15.07 eV.", "Up to 8 eV, the mean ε₂ of the transitions between bands has a local peak of 8.5 at 6.0 eV. For light polarised across c, the ε₂ of the transitions between bands is already over 1 at 0.3 eV, the lowest energy that is looked at, so no onset is given. A clear window, in which it stays under 1 just above the plasmon, is looked for only where the plasmon lies under 5 eV.", "At 633 nm, by axis, ε is −3.5 + 10i across c and 2.3 + 3.2i along c. Depending on the polarisation, it reflects 51% across c and 17% along c, a contrast of 34 points.", "The absorption of a small sphere of it in water has no strong, clear peak between 0.5 and 5 eV. The sphere's plasmon needs ε₁ near −3.5 and a small ε₂.", "From 1.55 eV to 3.09 eV, ε₁ is negative for one polarisation and positive for another, and that is the widest of several such stretches. But to count as hyperbolic it has to be larger in size than ε₂ in both, and no such range is 0.05 eV wide. Within that stretch it comes nearest at 1.85 eV, where ε is −4.1 + 9.4i across c and 1.6 + 3.7i along c.", "The remaining notes are on the crystal's structure and ground state.", "Another structure of this formula, one from Alexandria in space group P2_1/m, lies 57 meV per atom below the crystal."]}, "run_times": {"this_property": ["r²SCAN single point with independent-particle optics (4 atoms, 864 k-points, 52 bands, k·p interpolation between the k-points): 49 s on 4 vCPUs (Intel Xeon)."]}}